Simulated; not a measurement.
{"formula": "Li2SrPbSb2", "space_group": "P-3m1", "property": "orbital make-up of the electronic states", "method": {"name": "r²SCAN+rVV10, with Löwdin's projections of the states", "program": "our DFT code", "known_error": "In our tests on 61 crystals, our DFT code and VASP agreed within 0.05 eV on a centre and 1 point on a share nine times in ten, but another choice of orbitals often changes a share by 10 to 60% of itself, and typically moves a centre by 0.1 eV, or by 0.3 for an early metal's d and 0.7 for a metal's p."}, "notes": ["Our DFT code projects the states on free atoms' orbitals, made orthogonal by Löwdin's method, and our own script averages over energy, so counts and shares are approximate.", "A shell's centre is the mean energy of the middle 80% of its filled states, over all its element's atoms, and its marks are the means around their 10% and 90% points. Its count includes its share of the bonds, so a formally empty shell has one too.", "Energies are from the valence-band top, and states are counted down to −17 eV. A shell may have gaps between its marks, so its centre is a mean and needn't be a level. Weight in a distant band can pull a mark far out, and the centre too.", "The shares of the highest filled and the lowest empty state are means over any states that are degenerate with them. Those within 0.3 eV can differ, since a flatter band nearby can outweigh that state.", "The rest of the states lies in shells that aren't named, such as most elements' outer s, or in no orbital, as between the atoms. Most metals' empty p shells aren't projected on, so their neighbours' counts and shares take in part of that weight.", "The empty d shell of Sr is projected on for the shares, and not for the counts.", "The d shell of Sr is wide enough to take in part of the neighbours' states, so its weight in the filled states can be too high.", "These states are calculated without spin–orbit coupling, which would split Pb 6p and Sb 5p, and could mix or swap the make-up of the band edges.", "The remaining notes are on the crystal's structure and ground state.", "The ground state's two gaps alone don't show whether spin–orbit coupling has inverted the bands.", "Without spin–orbit coupling, the gap in r²SCAN+rVV10 of a compound of Pb, Bi or Po can be far wider than the real one, as it is in PbTe and Bi₂Te₃.", "With spin–orbit coupling a gap in r²SCAN+rVV10 is usually too narrow, unless the bands are inverted, so it needn't be nearer the real one than the gap without."], "structure": {"cell": {"a": 4.834, "c": 7.813}, "sites": [["Li", "2d", "1/3", "2/3", 0.3387], ["Sr", "1a", 0, 0, 0], ["Pb", "1b", 0, 0, 0.5], ["Sb", "2d", "1/3", "2/3", 0.7454]], "relaxed_in": "r²SCAN+rVV10", "starting_structure": "a calculated one from the Alexandria database"}, "values": {"filled_shells": {"Pb 6s": {"electrons_per_atom": 1.9, "centre_eV": -7.83, "lower_mark_eV": -10.1, "upper_mark_eV": -1.5}, "Pb 6p": {"electrons_per_atom": 2.3, "centre_eV": null, "lower_mark_eV": null, "upper_mark_eV": -1.4}, "Sb 5s": {"electrons_per_atom": 1.7, "centre_eV": -8.46, "lower_mark_eV": -9.7, "upper_mark_eV": -6.1}, "Sb 5p": {"electrons_per_atom": 4.4, "centre_eV": -1.58, "lower_mark_eV": -3.3, "upper_mark_eV": -0.5}}, "shares_within_0.3_eV_of_the_valence_band_top_percent": {"Sb 5p": 78, "Pb 6s": 8, "Sr 4d": 6, "Pb 6p": 3, "Sb 5s": 1, "the rest": 5}, "shares_within_0.3_eV_of_the_conduction_band_bottom_percent": {"Pb 6p": 37, "Sr 4d": 37, "Sb 5p": 12, "Sb 5s": 3, "the rest": 10}, "shares_of_the_highest_filled_state_percent": {"Sb 5p": 87, "Pb 6s": 6, "Sr 4d": 2, "Pb 6p": 1, "the rest": 3}, "shares_of_the_lowest_empty_state_percent": {"Sr 4d": 57, "Pb 6p": 29, "Sb 5p": 5, "the rest": 9}}, "ground_state": {"method": "r²SCAN+rVV10", "program": "our DFT code", "energy_above_hull_meV_per_atom": 10, "magnetic_order": "none"}, "notes_on_the_results": {"notes": ["Part of Pb 6p lies far down, among the s bands, which pull its lower mark down to −7.3 eV, and can pull its centre too, which comes out at −2.91 eV, so neither is given as a value."]}, "run_times": {"this_property": ["Our DFT code, r²SCAN+rVV10 single point with density of states, 2 runs (6 atoms, 196 k-points, 1,183-point k-mesh for the density of states): 10 s each on 16 vCPUs (Intel Xeon).", "Of these, the runs added for the analysis of the shells (methods run: r²SCAN+rVV10) used 2.7 vCPU-minutes.", "Of these, the runs added for the analysis of the band edges (methods run: r²SCAN+rVV10) used 2.7 vCPU-minutes.", "A calculation may also rest on runs that weren't added for it."]}}